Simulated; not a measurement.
{"formula": "BaZn2V2O8", "space_group": "P-3", "property": "dielectric response", "method": {"name": "r²SCAN perturbation theory, at 0 K", "program": "dft", "known_error": "In our tests against measurements, in r²SCAN, electronic permittivities under 5, in transition metals' compounds, were typically 10% off (4 crystals), and static ones under 20 were 4% off (85, mostly measured at room temperature)."}, "notes": ["The indices and the reflectance, at normal incidence, hold well below the gap and above the vibrations, and the polarisability is by Clausius and Mossotti's relation. A single permittivity is a mean over directions, and the single index and the reflectance follow from the mean electronic permittivity. The principal indices are listed lowest first, and the birefringence is their spread.", "Tensors have x along a and y in the plane of a and b, and a Born tensor is that of the atom at its site's listed position, with a row for each direction of the field. An element's sites are numbered in the structure's order.", "The listed frequencies are harmonic, at Γ and transverse, with each degenerate set given once. Stability away from Γ wasn't calculated.", "The remaining notes are on the crystal's structure and ground state.", "In our tests on thirteen oxides of pentavalent V, the gap in r²SCAN was from 13% narrower than the measured one to 30% wider, and more often wider."], "structure": {"cell": {"a": 5.553, "c": 8.146}, "sites": [["Ba", "1a", 0, 0, 0], ["Zn", "2d", "1/3", "2/3", 0.2915], ["V", "2d", "1/3", "2/3", 0.7284], ["O", "2d", "1/3", "2/3", 0.524], ["O", "6g", 0.0187, 0.4066, 0.8026]], "relaxed_in": "r²SCAN", "starting_structure": "a calculated one, made by putting other elements into a structure from the Materials Project or the Crystallography Open Database and relaxing it with the learned potential PET-OMat"}, "values": {"static_permittivity": 8.43, "electronic_permittivity": 3.22, "ionic_permittivity": 5.21, "refractive_index": 1.79, "principal_refractive_indices": [1.772, 1.806, 1.806], "birefringence": 0.034, "reflectance_below_the_gap": 0.081, "electronic_polarisability_Å3_per_formula_unit": 22.1, "static_permittivity_tensor": [[9.21, 0, 0], [0, 9.21, 0], [0, 0, 6.85]], "electronic_permittivity_tensor": [[3.26, 0, 0], [0, 3.26, 0], [0, 0, 3.14]], "born_charges_e": [{"site": "Ba", "mean": 2.95, "tensor": [[2.8, 0.32, 0], [-0.32, 2.8, 0], [0, 0, 3.25]]}, {"site": "Zn", "mean": 2.25, "tensor": [[2.35, -0.3, 0], [0.3, 2.35, 0], [0, 0, 2.06]]}, {"site": "V", "mean": 3.47, "tensor": [[3.62, 0.19, 0], [-0.19, 3.62, 0], [0, 0, 3.18]]}, {"site": "O1", "mean": -1.45, "tensor": [[-0.66, 0.05, 0], [-0.05, -0.66, 0], [0, 0, -3.04]]}, {"site": "O2", "mean": -1.92, "tensor": [[-2.2, -1.11, 0.3], [-1.04, -2.28, 0.69], [0.09, 0.72, -1.27]]}], "infrared_active_frequencies_cm-1": [79, 110, 124, 184, 225, 299, 319, 450, 470, 766, 846, 995], "permittivity_that_each_adds": [1.46, 0.75, 0.88, 0.0, 0.81, 0.2, 0.03, 0.11, 0.14, 0.68, 0.04, 0.11], "other_optical_frequencies_cm-1": [63, 128, 128, 213, 241, 295, 332, 457, 484, 776, 846, 969], "highest_polar_longitudinal_frequency_cm-1": 1053}, "ground_state": {"method": "r²SCAN", "program": "dft", "energy_above_hull_meV_per_atom": 1, "magnetic_order": "none"}, "notes_on_the_results": {"notes": ["Of the 5.21 that the ions add to the mean permittivity, 1.46 comes from the vibration at 79 cm⁻¹ (kinetic energy 56% Ba, 27% O and 11% Zn), 0.88 from that at 124 cm⁻¹ (65% O, 16% Ba and 16% Zn) and 0.81 from that at 225 cm⁻¹ (55% O and 36% Zn). The polar vibrations' mean frequency, weighted by what each adds and taken over inverse squares, is 118 cm⁻¹.", "The lowest optical vibration's kinetic energy is 42% Zn, 37% O and 21% V, and the highest one's 82% O and 18% V.", "The structure's symmetry forbids piezoelectricity."]}, "run_times": {"this_property": ["r²SCAN DFPT Γ-point phonons, permittivity and Born charges with their ground state (13 atoms, 48 k-points, further k-points of its own for the field's response): 19 s on 16 vCPUs (AMD EPYC)."]}}